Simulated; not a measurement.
{"material": "amorphous P₀.₇Ta₀.₃O₂.₅ on 3C-SiC", "family": "amorphous insulators on silicon, germanium and other cubic channels", "design": {"channel": "3C-SiC", "host": "P", "guest": "Ta", "share": 0.3, "nitrogen": 0}, "what": "one cell of amorphous P₀.₇Ta₀.₃O₂.₅", "formula": "Ta9O75P21", "method": "Quenched from the melt with the learned potential PET-MAD, which also gave the vibrations, and relaxed with its cell in r²SCAN (our DFT code). The gap with vibrations is from one snapshot, so its difference from the gap at rest is noisy. A gap is at Γ. It passes over one filled level for every 20 anions, and up to as many empty ones that are spread over fewer than ten atoms. The optical permittivity is from r²SCAN in VASP.", "check_against_measurements": {"summary": "This method failed its check, against internal photoemission from one group on 12 channels and photoemission from seven groups on silicon. Between channels, a change in the insulator's conduction edge over the channel's valence edge was 0.68 eV off (root mean square), where 0.5 was allowed and predicting no change gives 0.70. A change of insulator was 0.69 eV off for electrons, against 0.64, and 0.87 for holes, against 0.92. Without silica, both were about twice as far off as predicting no change. Against internal photoemission, the conduction edges of insulators other than silica lay 0.5 eV too low on silicon, on average, and 0.5 eV too high on germanium. Barriers for holes were 0.7 eV too high on average, and Al₂O₃'s and HfO₂'s on silicon 0.9 to 2.3 eV too high. Nine of the alloy channels weren't compared, SiGe among them. The channel's gap, which the barrier for electrons subtracts, is unchecked, as are the density, the permittivity and the bonds.", "properties": {}}, "caveats": ["By our own rule, a cell is partly crystallised if its cations' strongest Bragg peak is over half a perfect crystal's. Glassy ones have 0.15 to 0.4 of it, and some lie between.", "The hybrid's gaps of these glasses can miss those of real films by about 2 eV either way. Silica's is 9.9 eV against a measured 8.9 (Afanas'ev and Stesmans, 2000)."], "quench_ps": 13.8, "partly_crystallised": false, "density_g_cm3": 3.3, "optical_permittivity_zz": 2.446, "gap_ev": {"r2scan": 3.726, "hse06": 4.856, "dielectric_dependent_pbe0": 7.162, "dielectric_dependent_pbe0_with_vibrations": 7.03}, "cations": {"P": {"anions_around": 4.0, "median_bond_angstrom": 1.552}, "Ta": {"anions_around": 6.333, "median_bond_angstrom": 2.007}}, "largest_force_left_ev_angstrom": 0.043, "structure_from_learned_potential": {"lattice_angstrom": [[12.265, 0.0, 0.0], [0.0, 12.265, 0.0], [0.0, 0.0, 12.265]], "sites_fractional": [["O", 0.1457, 0.0331, 0.234], ["P", 0.838, 0.094, 0.8336], ["P", 0.2484, 0.7856, 0.6434], ["O", 0.7419, 0.8243, 0.4611], ["P", 0.7568, 0.8514, 0.5898], ["O", 0.6056, 0.1347, 0.0175], ["O", 0.5676, 0.8786, 0.3645], ["P", 0.342, 0.1515, 0.1456], ["O", 0.147, 0.8317, 0.5842], ["O", 0.7143, 0.2904, 0.9404], ["P", 0.6839, 0.1476, 0.4306], ["O", 0.6733, 0.4799, 0.2857], ["O", 0.1919, 0.4913, 0.0836], ["P", 0.9082, 0.3172, 0.4747], ["O", 0.7477, 0.1189, 0.5303], ["O", 0.2492, 0.3961, 0.8501], ["O", 0.8598, 0.9229, 0.5927], ["O", 0.3214, 0.0361, 0.0883], ["O", 0.217, 0.8171, 0.7712], ["P", 0.8273, 0.3167, 0.8861], ["O", 0.0568, 0.0019, 0.5182], ["O", 0.1894, 0.0335, 0.6874], ["P", 0.2647, 0.7904, 0.8823], ["O", 0.3712, 0.1207, 0.266], ["O", 0.758, 0.0819, 0.1339], ["O", 0.8959, 0.9379, 0.1024], ["O", 0.9952, 0.3974, 0.5099], ["O", 0.3701, 0.5736, 0.9607], ["O", 0.3604, 0.9973, 0.4452], ["O", 0.4187, 0.2224, 0.0893], ["O", 0.9994, 0.8989, 0.2744], ["Ta", 0.8989, 0.4583, 0.6437], ["O", 0.0733, 0.6467, 0.1642], ["Ta", 0.855, 0.0029, 0.2577], ["O", 0.6587, 0.8907, 0.6428], ["O", 0.1821, 0.9013, 0.3818], ["O", 0.8891, 0.3887, 0.9703], ["O", 0.0424, 0.0508, 0.0173], ["Ta", 0.3156, 0.8799, 0.1149], ["O", 0.5345, 0.6069, 0.1979], ["P", 0.1202, 0.9156, 0.2765], ["O", 0.7118, 0.1094, 0.8468], ["O", 0.5564, 0.6734, 0.9607], ["O", 0.2219, 0.2024, 0.1466], ["O", 0.9824, 0.4682, 0.1377], ["O", 0.1576, 0.5738, 0.7869], ["Ta", 0.9258, 0.0611, 0.5492], ["P", 0.6437, 0.1284, 0.1434], ["O", 0.4021, 0.9029, 0.2353], ["O", 0.8562, 0.3554, 0.3654], ["Ta", 0.4626, 0.0084, 0.3383], ["P", 0.273, 0.3495, 0.7313], ["O", 0.0344, 0.5631, 0.6209], ["O", 0.5391, 0.2254, 0.8421], ["Ta", 0.7218, 0.3401, 0.2861], ["O", 0.0151, 0.2775, 0.0818], ["O", 0.8883, 0.2025, 0.8887], ["P", 0.1581, 0.1482, 0.647], ["O", 0.8714, 0.0028, 0.911], ["O", 0.7478, 0.6165, 0.1523], ["Ta", 0.0778, 0.1378, 0.1386], ["O", 0.9568, 0.1259, 0.2262], ["O", 0.328, 0.8802, 0.6101], ["O", 0.1826, 0.846, 0.1868], ["O", 0.8086, 0.7398, 0.6293], ["Ta", 0.2201, 0.5341, 0.9296], ["P", 0.6297, 0.1923, 0.9078], ["O", 0.3902, 0.7504, 0.0676], ["O", 0.8049, 0.5609, 0.7204], ["P", 0.9289, 0.3654, 0.093], ["O", 0.8329, 0.5574, 0.5336], ["O", 0.0142, 0.8575, 0.9465], ["P", 0.6502, 0.6071, 0.2216], ["P", 0.96, 0.9481, 0.9986], ["O", 0.6387, 0.2492, 0.1825], ["P", 0.1057, 0.502, 0.7007], ["P", 0.7561, 0.6208, 0.6161], ["P", 0.0774, 0.553, 0.0933], ["O", 0.0199, 0.4213, 0.7496], ["O", 0.826, 0.3324, 0.5715], ["O", 0.2157, 0.1435, 0.5344], ["O", 0.8679, 0.0842, 0.719], ["P", 0.44, 0.6819, 0.9683], ["O", 0.8296, 0.3367, 0.157], ["O", 0.2059, 0.6973, 0.9395], ["Ta", 0.2201, 0.9706, 0.5297], ["O", 0.6583, 0.274, 0.4144], ["O", 0.2027, 0.2385, 0.7289], ["O", 0.9407, 0.1995, 0.4589], ["O", 0.6399, 0.6215, 0.5948], ["P", 0.6759, 0.8199, 0.3533], ["O", 0.7488, 0.1277, 0.3235], ["O", 0.264, 0.8896, 0.9564], ["O", 0.3866, 0.7526, 0.8669], ["O", 0.0576, 0.5535, 0.9682], ["O", 0.5648, 0.0551, 0.2005], ["O", 0.2003, 0.4289, 0.6534], ["O", 0.283, 0.6726, 0.6335], ["O", 0.0356, 0.1675, 0.6429], ["O", 0.7475, 0.8827, 0.2702], ["O", 0.8202, 0.3633, 0.7769], ["O", 0.8832, 0.0057, 0.4037], ["O", 0.5709, 0.0937, 0.424], ["O", 0.6683, 0.6975, 0.327], ["O", 0.3839, 0.3385, 0.6948]]}, "structure_after_r2scan": {"lattice_angstrom": [[11.99, 0.632, 0.385], [0.632, 11.975, -0.45], [0.385, -0.45, 12.258]], "sites_fractional": [["O", 0.1782, 0.9886, 0.1838], ["P", 0.8389, 0.0998, 0.8362], ["P", 0.2664, 0.7728, 0.6402], ["O", 0.7613, 0.8019, 0.4411], ["P", 0.7387, 0.8625, 0.5655], ["O", 0.6235, 0.1336, 0.0256], ["O", 0.5873, 0.8716, 0.3494], ["P", 0.354, 0.1528, 0.1576], ["O", 0.1637, 0.8169, 0.5792], ["O", 0.7043, 0.3059, 0.9628], ["P", 0.678, 0.1602, 0.4409], ["O", 0.6662, 0.4842, 0.291], ["O", 0.1845, 0.5074, 0.0878], ["P", 0.9016, 0.3163, 0.4908], ["O", 0.7394, 0.1333, 0.5398], ["O", 0.2376, 0.4022, 0.8477], ["O", 0.8447, 0.9199, 0.5801], ["O", 0.3626, 0.0374, 0.0853], ["O", 0.2292, 0.8244, 0.7695], ["P", 0.8137, 0.3353, 0.8995], ["O", 0.0561, 0.9863, 0.5288], ["O", 0.1875, 0.0343, 0.6848], ["P", 0.2709, 0.7935, 0.8792], ["O", 0.3725, 0.1217, 0.2777], ["O", 0.7765, 0.0796, 0.1412], ["O", 0.9306, 0.9277, 0.0916], ["O", 0.9857, 0.3944, 0.5273], ["O", 0.3648, 0.5637, 0.9542], ["O", 0.3712, 0.9902, 0.4503], ["O", 0.4215, 0.2366, 0.1167], ["O", 0.0219, 0.8896, 0.2642], ["Ta", 0.8738, 0.4734, 0.6614], ["O", 0.0362, 0.6543, 0.1988], ["Ta", 0.8737, 0.9975, 0.2549], ["O", 0.6291, 0.9263, 0.5847], ["O", 0.1962, 0.9111, 0.3703], ["O", 0.8827, 0.3939, 0.9854], ["O", 0.0582, 0.0437, 0.9951], ["Ta", 0.3342, 0.8814, 0.1138], ["O", 0.539, 0.6264, 0.1976], ["P", 0.1458, 0.8917, 0.2616], ["O", 0.7086, 0.1303, 0.8404], ["O", 0.5653, 0.6175, 0.9221], ["O", 0.2222, 0.1945, 0.1607], ["O", 0.9817, 0.4647, 0.1468], ["O", 0.1318, 0.5886, 0.7993], ["Ta", 0.9178, 0.0564, 0.5529], ["P", 0.6541, 0.128, 0.1505], ["O", 0.4183, 0.9016, 0.2318], ["O", 0.8484, 0.3549, 0.3857], ["Ta", 0.4739, 0.0075, 0.34], ["P", 0.2597, 0.3485, 0.7255], ["O", 0.0054, 0.5766, 0.6403], ["O", 0.5199, 0.249, 0.8841], ["Ta", 0.7184, 0.3382, 0.3033], ["O", 0.0208, 0.2669, 0.0721], ["O", 0.8851, 0.2164, 0.8717], ["P", 0.1436, 0.1506, 0.6473], ["O", 0.8651, 0.0262, 0.9296], ["O", 0.7456, 0.552, 0.1189], ["Ta", 0.0923, 0.126, 0.1248], ["O", 0.9818, 0.116, 0.2286], ["O", 0.3437, 0.8617, 0.6005], ["O", 0.2223, 0.7975, 0.1906], ["O", 0.7629, 0.7571, 0.6339], ["Ta", 0.2067, 0.5473, 0.9347], ["P", 0.6232, 0.2094, 0.9279], ["O", 0.4174, 0.7467, 0.0477], ["O", 0.7493, 0.5815, 0.7214], ["P", 0.9284, 0.3637, 0.1003], ["O", 0.8169, 0.5626, 0.5397], ["O", 0.0159, 0.8597, 0.8956], ["P", 0.6574, 0.5898, 0.2056], ["P", 0.9738, 0.9488, 0.9783], ["O", 0.6375, 0.2526, 0.1967], ["P", 0.0805, 0.5146, 0.7158], ["P", 0.7192, 0.6361, 0.6112], ["P", 0.0589, 0.5649, 0.1124], ["O", 0.9965, 0.4385, 0.7658], ["O", 0.8131, 0.3402, 0.5918], ["O", 0.2005, 0.1372, 0.5304], ["O", 0.8798, 0.0561, 0.7254], ["P", 0.4482, 0.6561, 0.9466], ["O", 0.8363, 0.3293, 0.1732], ["O", 0.2032, 0.7127, 0.9393], ["Ta", 0.2275, 0.9586, 0.5293], ["O", 0.6406, 0.2899, 0.4326], ["O", 0.1882, 0.2431, 0.7278], ["O", 0.9412, 0.1929, 0.4678], ["O", 0.6068, 0.6412, 0.5739], ["P", 0.7034, 0.8096, 0.3319], ["O", 0.7576, 0.1419, 0.3326], ["O", 0.2746, 0.896, 0.9585], ["O", 0.3931, 0.731, 0.8527], ["O", 0.0396, 0.5797, 0.9902], ["O", 0.5796, 0.0524, 0.2032], ["O", 0.182, 0.4328, 0.6572], ["O", 0.304, 0.6539, 0.6386], ["O", 0.0175, 0.1756, 0.6546], ["O", 0.7754, 0.877, 0.2572], ["O", 0.7952, 0.3971, 0.8029], ["O", 0.8893, 0.0006, 0.4019], ["O", 0.5728, 0.1003, 0.4253], ["O", 0.7109, 0.6871, 0.287], ["O", 0.3737, 0.3241, 0.6796]]}, "run_times": ["r²SCAN and HSE06 on the channel's crystal in our DFT code (8 atoms): 9 s on 16 vCPUs (AMD EPYC).", "melt, quench and vibrations of the glass with PET-MAD, 6 runs (105 atoms): 1,469 to 3,062 s each on 4 vCPUs (AMD EPYC, Intel Xeon).", "r²SCAN relaxation of the glass in our DFT code, 6 runs (105 atoms): 200 to 850 s each on 16 vCPUs (AMD EPYC, Intel Xeon).", "levels of the glass in our DFT code, once with HSE06 and twice with dielectric-dependent PBE0, 6 runs (105 atoms): 244 to 574 s each on 16 vCPUs (AMD EPYC, Intel Xeon).", "melt and quench of the insulator on the channel with PET-MAD, 10 runs (234 atoms): 765 to 1,192 s each on 16 vCPUs (AMD EPYC).", "r²SCAN relaxation of the stack in our DFT code, 10 runs (234 atoms): 120 to 383 s each on 16 vCPUs (AMD EPYC, Intel Xeon)."]}